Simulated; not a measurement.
{"formula": "Nb4VGe3", "space_group": "I4/mcm", "property": "magnetic ground state among collinear orders", "method": {"name": "r²SCAN", "program": "dft", "known_error": "On metals of V to Ni other than oxides and halides in our tests, it told rightly whether a magnet has a net moment or is an antiferromagnet in 82 of 96, made strong magnets' net moments 14% too large on average, and gave moments to 13 of 22 that have no magnetic order. Its competing phases and elements may have used any of our builds. Put on one zero, their energies agreed within 0.13 meV per atom in nine of ten, but about one magnetic run in fifty ended in another state."}, "notes": ["The moments are spins alone, and a site's is that within a sphere whose radius is about 0.4 of its atom's shortest bond.", "Plain r²SCAN's moments in the antiferromagnetic metals that we tested were about right where the measured ones are large, but 1 to 2 μB too high where those are about 2 μB or less. Plain r²SCAN also gives moments, small or large, to many metals that have no magnetic order."], "caution": "Some of these results are doubtful; see the notes after them.", "values": {"magnetic_order": "antiferromagnetic", "kind_of_order_is_decided_in_this_method": true, "net_moment_μB_per_formula_unit": 0.0, "site_moments_μB": {"V": [0.95, -0.95]}, "list_of_orders": [{"order": "the ground state's order (spins opposed in all of the V–V pairs at 2.51 Å and all at 7.14 Å)", "energy_meV_per_magnetic_atom": -15.3}, {"order": "spins opposed in all of the V–V pairs at 2.51 Å and none at 7.14 Å", "energy_meV_per_magnetic_atom": -9.2}, {"order": "spins opposed in all of the V–V pairs at 2.51 Å and half at 7.14 Å (0.5 μB on V)", "energy_meV_per_magnetic_atom": -0.6}, {"order": "no moments", "energy_meV_per_magnetic_atom": 0}]}, "structure": {"cell": {"a": 10.116, "c": 5.017}, "sites": [["Nb", "16k", 0.079, 0.2224, 0], ["V", "4b", 0, 0.5, 0.25], ["Ge", "4a", 0, 0, 0.25], ["Ge", "8h", 0.1582, 0.6582, 0]], "relaxed_in": "r²SCAN", "starting_structure": "a calculated one, made by putting other elements into a structure from the Materials Project or the Crystallography Open Database and relaxing it with the learned potential PET-OMat"}, "ground_state": {"method": "r²SCAN", "program": "dft", "energy_above_hull_meV_per_atom": 0}, "notes_on_the_results": {"notes": ["By their coarse meshes of k-points, the list's energies can be several meV off.", "Spins are opposed in all of the V–V pairs at 2.51 Å. The spins form alternating (101) layers, 2.2 Å apart. Only some starts reach its moments, and DFT often gives such a metal moments that the real one lacks, so this one's may not be real.", "This is the lowest state found from ten collinear starts. The list's distances and energies, per V, are from rougher runs with fewer k-points, on the structure relaxed from parallel spins. With the two compared states relaxed and with the full k-points, this state lies 16.7 meV per V below the state without moments."]}}